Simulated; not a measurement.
{"formula": "RbK3Np2Se6", "space_group": "C2/m", "property": "refractive index and optical absorption", "method": {"name": "r²SCAN+rVV10 by independent particles, moved to HSE06's gap, without excitons, local fields, phonons or spin–orbit coupling", "program": "dft", "known_error": "We have no test on magnets, and in our tests on 54 other crystals with direct gaps over 1.2 eV, it missed the refractive index measured below the gap by 3% on average."}, "notes": ["In a magnet one shift for all transitions is crude, and those within an ion's own shell, which colour many such crystals, are missing. With Np, spin–orbit coupling could lower the edge by anything from almost nothing to about 1.2 eV, and no value from this spectrum is corrected for that. If p, d or f levels of Np form a band edge, spin–orbit coupling mixes them, which can brighten a weak or forbidden transition, though not one that parity forbids, and can shrink the spread between polarisations. r²SCAN+rVV10 misplaces the f levels of Np, so the transitions from or to them are unreliable.", "Spin–orbit coupling, which is left out, splits a partly filled f shell, and may change the gap and this spectrum markedly.", "The onsets share the error of HSE06's gap. We have no test on such magnets, and in our tests on four magnetic dioxides of actinides HSE06 missed the measured gap by 0.3 eV on average.", "The remaining notes are on the crystal's structure and ground state.", "A partly filled 5f shell has several states in r²SCAN, and a calculation can end in one that is up to 0.1 eV per atom above the lowest, with another gap and another ranking of the magnetic orders.", "The ground state's moments on neptunium are the spins alone, without the orbital moments that spin–orbit coupling brings. The real moments on neptunium, and their order, may be quite different, or they may vanish.", "r²SCAN puts the filled 5f levels of neptunium too high and the empty ones too low, so the real gap may be much wider than r²SCAN's.", "With spin–orbit coupling a gap in r²SCAN+rVV10 is usually too narrow, so it needn't be nearer the real one than the gap without.", "r²SCAN+rVV10 can choose the wrong magnetic order, or give one to a crystal that really has none."], "caution": "Some of these results are doubtful; see the notes after them.", "values": {"refractive_index_at_long_wavelengths": 2.27, "electronic_permittivity": 5.17, "refractive_index_at_589_nm": 2.6, "refractive_index_at_589_nm_by_polarisation": {"at 21° from c": 2.39, "at 8° from b": 2.49, "at 34° from a": 2.89}, "birefringence_at_long_wavelengths": 0.244, "birefringence_at_589_nm": 0.494, "abbe_number": null, "onset_of_direct_absorption_at_1_per_μm_eV": 1.88, "onset_above_band_gap_eV": 0.13, "onset_of_direct_absorption_at_10_per_μm_eV": 2.95, "direct_absorption_at_589_nm_per_μm": 3.4, "efficiency_of_an_ideal_solar_cell_0.5_μm_thick_by_direct_absorption_percent": 23.6}, "structure": {"cell": {"a": 19.48, "b": 4.313, "c": 9.263, "beta": 104.09}, "sites": [["Rb", "2a", 0, 0, 0], ["K", "2c", 0, 0, 0.5], ["K", "4i", 0.3459, 0, 0.1636], ["Np", "4i", 0.3308, 0, 0.6641], ["Se", "4i", 0.1771, 0, 0.1362], ["Se", "4i", 0.1779, 0, 0.5563], ["Se", "4i", 0.4724, 0, 0.7249]], "relaxed_in": "r²SCAN+rVV10", "starting_structure": "a calculated one from the Alexandria database"}, "ground_state": {"method": "r²SCAN+rVV10", "program": "dft", "energy_above_hull_meV_per_atom": 46, "magnetic_order": "antiferromagnetic"}, "notes_on_the_results": {"notes": ["Every transition is moved up by 0.85 eV, which makes the least direct gap 1.76 eV, as in HSE06. That is also its band gap.", "The transition across r²SCAN+rVV10's least direct gap is forbidden or nearly so: its Kane energy 2|p|²/m is under 0.01 eV. The first transition at that point whose mean Kane energy is 1 eV or more lies 2.32 eV higher.", "Some polarisation reaches 1 per μm at 1.82 eV, and at 2.09 eV all of them do, a spread of 0.27 eV. The first polarisation lies at 19° from b and the last at 31° from c, 72° apart.", "Up to 9 eV, the mean ε₂, smoothed by 0.1 eV, has peaks of 5.1 at 5.0 eV and 5.1 at 8.0 eV.", "Light of 589 nm lies above the direct gap, so the index there is the real part of a complex one, which we haven't tested and which can change fast with the wavelength. The mean index rises by 0.0144 from 656 to 486 nm, for an Abbe number of 110.6, which doesn't count, since the crystal absorbs at or near those wavelengths.", "Sunlight (AM1.5G) offers 20.9 mA/cm² above the band gap of 1.76 eV, of which a film 500 nm thick on a mirror, with no reflection at its front, absorbs 17.6. With only the radiative loss of a perfect absorber with that gap, a film's efficiency would be 23.6%.", "The remaining notes are on the crystal's structure and ground state.", "The ground state's band edges weren't searched for again with spin–orbit coupling, so its gap with that may be too wide."]}, "run_times": {"this_property": ["HSE06 single point with band energies, with its SCF unconverged (24 atoms, 12 k-points, bands at 6 k-points, spin-polarised): 1.9 min on 32 vCPUs (AMD EPYC).", "HSE06 single point with band energies, 2 runs (24 atoms, 12 k-points, bands at 6 k-points, spin-polarised): 15 to 24 min each on 32 vCPUs (AMD EPYC).", "PBEsol+U single point, 2 runs (24 atoms, 6 k-points, spin-polarised): 18 s to 4.2 min each on 4 vCPUs (AMD EPYC).", "PBEsol+U search for the lowest filling of the orbitals (24 atoms, 6 k-points, spin-polarised, light settings): 9.1 min on 4 vCPUs (AMD EPYC).", "r²SCAN+rVV10 single point with independent-particle optics, with its SCF unconverged, 2 runs (24 atoms, 60 k-points, spin-polarised): 3.4 min (1 k-point for the optics, 87 empty bands) and 4.2 min (179 empty bands) on 16 vCPUs (AMD EPYC).", "r²SCAN+rVV10 single point with independent-particle optics, 2 runs (24 atoms, 60 k-points, spin-polarised): 6.3 min (1 k-point for the optics, 87 empty bands) and 39 min (179 empty bands, k·p interpolation between the k-points) on 32 vCPUs (AMD EPYC).", "Together these used 48 vCPU-hours."]}}